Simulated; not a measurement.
{"property": "core-level binding energies and their shifts (XPS)", "surface": "bare Mo(110)", "species": "AsH3 (arsine), after a reaction on the surface. It is split into As (bonded to the surface's Mo) and 3 × H (bonded to the surface's Mo). Within the adsorbate 3 As–H bonds opened.", "structure_from": "r²SCAN+rVV10 in our DFT code relaxed it, after a search with a learned potential. That search was for the whole adsorbate and met this product on the way, so other products may lie lower, and the barrier to it wasn't calculated. In that functional it lies at -5.38 eV from the clean slab and the free adsorbate.", "series": ["Core levels of the products of the adsorption of the hydrides of Ge, As, Se and Br on bare Mo(110), changing the element", "Core levels of the products of the adsorption of the hydrides of group 15 on bare Mo(110), changing the element", "Core levels of the products of the adsorption of the compounds MH3 on bare Mo(110), changing the central atom M", "Core levels of the products of the adsorption of AsH3 on the close-packed faces of bare metals, changing the metal", "Core levels of the products of the adsorption of AsH3 on the metals, nitrides and oxides that meet in selective deposition, changing the surface"], "slab": "The slab was cut from the bulk crystal, with 4 atomic layers. The lowest 2 are held at the bulk's places. Here its cell has 64 Mo, As and 3 H in all, on 1.12 nm², which makes 0.89 of the added species per nm².", "definition": "A binding energy is the energy that takes one electron out of that atom's core shell, with the other electrons relaxed and the nuclei held, as in the main line of an X-ray photoelectron spectrum (XPS). It counts from the Fermi level. For a shift from a gas, the clean face's work function is added. A shift is this line less the other, so that a positive one is a higher binding energy. Its initial-state part is the change in the depth of the shell's Kohn–Sham level without a hole, and its final-state part is the rest, which is negative where the hole is better screened. Satellites, multiplets and vibrations are left out.", "method": "Plane-wave PAW DFT in VASP 6.6.1, in r²SCAN, RPBE and PBEsol, all on that one structure, with a cutoff of 450 eV, real-space projectors, Gaussian smearing of 0.15 eV, a Γ-centred 3×3 mesh, and the Coulomb kernel cut off across the vacuum. The PAW files are Mo_sv, As_GW and H. Each energy is the difference of two self-consistent total energies, with and without the hole (ΔSCF). The hole is spherical and has no spin, and the rest of the core is frozen. The runs have no spin. The electron goes to the Fermi level. Our own classical correction, for a charge and its mirror image with the calculated dipole, takes out the repulsion of the hole's periodic images. Charges are Bader's, from critic2, and count the hole's own. They're only a rough guide to a shift, since a hole makes its atom's basin swell, and the border between two atoms of one element moves easily. So a species' gain of Bader electrons overstates what the hole draws from the slab, most of all where its atom is bonded to the surface. A bond here is a distance within about 0.4 Å of the sum of two covalent radii.", "scale": "The calculation gives only differences, so each functional is made to match one measured line of each element, which no shift depends on: As 3d5/2 at 41.7 eV from the Fermi level in arsenic (as given by the X-Ray Data Booklet); Mo 3d5/2 at 227.9 eV from the Fermi level in molybdenum (as given by the X-Ray Data Booklet).", "known_errors": "Our lab check was on faces of metals, clean and with atoms or small molecules. r²SCAN missed 19 measured shifts of the substrate's own top atoms by 0.07 eV on average, or 20% of their mean size (RPBE by 0.06 eV and PBEsol by 0.06 eV), and by 0.1 at most, and had the right sign in 15 of the 15 of 0.2 eV or more. It missed 34 binding energies by 0.20 eV on average, or 0.05% (RPBE by 0.26 eV and PBEsol by 0.27 eV), and by 0.7 at most. In a change of those from one species or surface to another it missed by 0.29 eV, or 23% of the changes' mean size. That met our own marks. It had no case like this one, with such a species on this sort of substrate, so these values' errors may be larger. The scale of As is set in a metallic crystal, and carries over to other materials less well. On such scales r²SCAN's binding energies of gases were off from measurements by -0.1 to +0.1 eV for Sn, -1.2 to -0.3 eV for Ti, -1.1 to -0.3 eV for Cr, +0.3 to +0.4 eV for Fe and +0.2 to +0.9 eV for Co (at most 0.3%), and no other element was tested. A distance between such a line and another element's has that error too, and shifts between like compounds should be surer. On the molecules by which we chose the PAW files, r²SCAN's shifts differed on average from those of all-electron PySCF, whose whole core relaxes, by 0.07 eV for As (3%; 3 molecules; 0.03 eV in the final-state part alone) and 0.17 eV for Mo (3%; 4 molecules; 0.04 eV in the final-state part alone). In tests on Al, Cu or Ru, a line moved by 0.02 eV on average and 0.07 at most with the holes twice as far apart, at the same coverage (6 holes, in PBEsol); by 0.01 eV on average and 0.02 at most with a finer k-mesh (6 holes, in PBEsol); by 0.04 eV on average and 0.14 at most with a cutoff of 600 eV and exact projectors (6 holes, in r²SCAN). At the top of a tall species the holes' distance moved one by 0.11 eV. No thicker slab of a metal was tested. No shift of a surface species from a free molecule was checked against measurements, and such a one also has the error of the face's vacuum level. The lines are for this coverage, and include the field of the species in the other cells. In three PBEsol tests outside metals, a quarter of the coverage moved a line by 0.14 to 0.37 eV, or 14 to 27% of the species' change to the vacuum level. A line also depends on its structure: bonds 0.02 Å shorter moved one molecule's Hf 4f by 0.22 eV.", "substrate": {"about": "Its own lines are of a hole in a supercell of 64 atoms of the bulk crystal, at the slab's calculated lattice. The scales' crystals have lattices of their own, so even a pure metal's line can differ a little from the one that sets its scale.", "binding_energy_eV": {"Mo 3d5/2": {"r²SCAN": 227.9, "RPBE": 227.9, "PBEsol": 227.9}}, "clean_face's_work_function_eV": {"r²SCAN": 4.63, "RPBE": 4.45, "PBEsol": 4.74}, "work_function_with_the_species_in_r²SCAN_eV": 4.75}, "lines": [{"line": "As 3d5/2", "atom": "As1", "which_is": "As, bonded to 4 Mo of the surface", "atoms_like_it_with_itself": 1, "bond_lengths_ang": {"surface Mo": [2.49, 2.5, 2.82, 2.86]}, "height_over_the_clean_face's_outermost_heavy_atom_ang": 1.9, "binding_energy_eV": {"r²SCAN": 40.07, "RPBE": 40.24, "PBEsol": 40.29}, "shifts": [{"from": "free AsH3's As bonded to 3 H", "eV": {"r²SCAN": -4.24, "RPBE": -4.23, "PBEsol": -3.87}, "initial-state_part_in_r²SCAN_eV": 0.0, "final-state_part_in_r²SCAN_eV": -4.24}], "in_r²SCAN": {"bader_charge_without_and_with_the_hole_e": [-0.62, -0.74], "species'_gain_of_bader_electrons_with_the_hole": 1.12, "correction_for_the_hole's_images_already_included_eV": 0.0}}, {"line": "Mo 3d5/2", "atom": "Mo2", "which_is": "surface Mo bonded to 2 H and 10 Mo, and to As of the species", "atoms_like_it_with_itself": 1, "bond_lengths_ang": {"H": [2.02, 2.02], "Mo": "2.74 to 3.20", "species As": [2.82]}, "height_over_the_clean_face's_outermost_heavy_atom_ang": 0.1, "binding_energy_eV": {"r²SCAN": 227.94, "RPBE": 227.91, "PBEsol": 227.9}, "shifts": [{"from": "the substrate's own line", "eV": {"r²SCAN": 0.04, "RPBE": 0.01, "PBEsol": 0.0}, "initial-state_part_in_r²SCAN_eV": 0.2, "final-state_part_in_r²SCAN_eV": -0.16}], "in_r²SCAN": {"bader_charge_without_and_with_the_hole_e": [0.4, -0.06], "correction_for_the_hole's_images_already_included_eV": 0.0}}, {"line": "Mo 3d5/2", "atom": "Mo3", "which_is": "surface Mo bonded to H and 10 Mo", "atoms_like_it_with_itself": 6, "bond_lengths_ang": {"H": [1.91], "Mo": "2.64 to 3.15"}, "height_over_the_clean_face's_outermost_heavy_atom_ang": 0.0, "binding_energy_eV": {"r²SCAN": 227.73, "RPBE": 227.71, "PBEsol": 227.71}, "shifts": [{"from": "the substrate's own line", "eV": {"r²SCAN": -0.17, "RPBE": -0.18, "PBEsol": -0.19}, "initial-state_part_in_r²SCAN_eV": -0.08, "final-state_part_in_r²SCAN_eV": -0.09}], "in_r²SCAN": {"bader_charge_without_and_with_the_hole_e": [0.12, -0.32], "range_of_the_like_atoms'_initial-state_shifts_from_this_one_eV": [-0.01, 0.08], "correction_for_the_hole's_images_already_included_eV": 0.0}}, {"line": "Mo 3d5/2", "atom": "Mo4", "which_is": "surface Mo bonded to H and 10 Mo, and to As of the species", "atoms_like_it_with_itself": 1, "bond_lengths_ang": {"H": [2.01], "Mo": "2.68 to 3.28", "species As": [2.5]}, "height_over_the_clean_face's_outermost_heavy_atom_ang": 0.0, "binding_energy_eV": {"r²SCAN": 227.84, "RPBE": 227.81, "PBEsol": 227.8}, "shifts": [{"from": "the substrate's own line", "eV": {"r²SCAN": -0.06, "RPBE": -0.09, "PBEsol": -0.1}, "initial-state_part_in_r²SCAN_eV": 0.03, "final-state_part_in_r²SCAN_eV": -0.09}], "in_r²SCAN": {"bader_charge_without_and_with_the_hole_e": [0.25, -0.22], "correction_for_the_hole's_images_already_included_eV": 0.0}}, {"line": "Mo 3d5/2", "atom": "Mo5", "which_is": "surface Mo bonded to 10 Mo, and to As of the species", "atoms_like_it_with_itself": 2, "bond_lengths_ang": {"Mo": "2.66 to 3.28", "species As": [2.49]}, "height_over_the_clean_face's_outermost_heavy_atom_ang": 0.0, "binding_energy_eV": {"r²SCAN": 227.75, "RPBE": 227.72, "PBEsol": 227.72}, "shifts": [{"from": "the substrate's own line", "eV": {"r²SCAN": -0.15, "RPBE": -0.17, "PBEsol": -0.18}, "initial-state_part_in_r²SCAN_eV": -0.09, "final-state_part_in_r²SCAN_eV": -0.06}], "in_r²SCAN": {"bader_charge_without_and_with_the_hole_e": [0.1, -0.37], "range_of_the_like_atoms'_initial-state_shifts_from_this_one_eV": [0.0, 0.11], "correction_for_the_hole's_images_already_included_eV": 0.0}}], "agreement_of_the_functionals": {"shifts_whose_sign_they_agree_on": 3, "shifts_whose_sign_they_disagree_on": 0, "other_shifts_within_0.1_eV_of_zero_in_one_or_more": 2, "their_mean_span": "0.10 eV, or 11% of the shifts' mean size"}, "clean_face's_top_atoms'_binding_energies_in_r²SCAN_eV": ["Mo bonded to 10 Mo, 0.0 Å deep: 227.71", "Mo bonded to 14 Mo, 2.1 Å deep: 228.03"], "structure": {"about": "In Å, with z along the outward normal. The atoms with lines are numbered, and the rest of the species and the slab's nearest atoms follow.", "cell_ang": [[10.891, 0.0, 0.0], [-3.63, 10.268, 0.0], [0.0, 0.0, 19.0]], "atoms": ["As1 0.00 0.00 0.00", "Mo2 1.80 -1.24 -1.77", "Mo3 -0.86 6.42 -1.90", "Mo4 0.97 1.36 -1.86", "Mo5 -0.94 -1.31 -1.90", "H -2.13 7.31 -0.77", "H 1.31 3.02 -0.78", "H 3.33 -0.39 -0.76", "Mo 0.02 7.71 -4.03", "Mo -1.78 5.14 -4.04", "Mo -1.80 -2.58 -4.07", "Mo 0.01 3.90 -1.90", "Mo 1.86 2.59 -4.06", "Mo -3.61 -1.28 -1.90", "Mo 0.03 0.00 -4.04", "Mo 1.83 6.44 -1.91", "Mo 0.02 -3.83 -1.90", "Mo 3.67 1.28 -1.90", "Mo -1.78 1.29 -1.82", "Mo 2.75 0.02 -4.03", "Mo 0.93 -2.56 -4.03", "Mo 4.58 -1.30 -1.90", "Mo -2.69 0.00 -4.03", "Mo 2.78 3.83 -1.90", "Mo 0.94 5.14 -4.04", "Mo -2.68 -3.85 -1.92", "Mo -0.87 2.58 -4.03", "Mo -2.66 3.84 -1.91"]}, "run_times": ["the ground state of a slab in VASP, in PBEsol and then RPBE and then r²SCAN (68 atoms): 2,583 s on 16 vCPUs (Intel Xeon).", "a core hole of a slab in VASP, in PBEsol and then RPBE and then r²SCAN, 5 runs (68 atoms): 1,684 to 4,386 s each on 16 vCPUs (AMD EPYC)."]}